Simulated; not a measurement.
{"formula": "RuBr3", "space_group": "P6_3/mcm", "property": "magnetic ground state among collinear orders", "method": {"name": "r²SCAN+rVV10", "program": "dft", "known_error": "On oxides and halides that come out as metals without a U in our tests, it told rightly whether a magnet has a net moment or is an antiferromagnet in 25 of 44, and gave moments to 32 of 38 that have no magnetic order. Its competing phases and elements may have used one too. Put on one zero, their energies agreed within 0.13 meV per atom in nine of ten, but about one magnetic run in fifty ended in another state."}, "notes": ["The moments are spins alone, and a site's is that within a sphere whose radius is about 0.4 of its atom's shortest bond.", "A measured crystal that otherwise matches it is reported with a distortion to a lower symmetry, which the calculated one lacks.", "Without a U, r²SCAN+rVV10 can turn an insulating oxide or halide with moments into a metal.", "r²SCAN+rVV10 can give a metal moments that are too large, or that the real one lacks, and can choose the wrong order."], "caution": "Some of these results are doubtful; see the notes after them.", "structure": {"cell": {"a": 6.435, "c": 5.809}, "sites": [["Ru", "2b", 0, 0, 0], ["Br", "6g", 0.3154, 0, 0.25]], "relaxed_in": "r²SCAN+rVV10", "starting_structure": "a calculated one from the Materials Project"}, "values": {"magnetic_order": "ferromagnetic", "kind_of_order_is_decided_in_this_method": false, "net_moment_μB_per_formula_unit": 0.28, "magnetisation_T": 0.032, "site_moments_μB": {"Ru": 0.17}, "spin_polarisation_at_fermi_level_percent": -48, "list_of_orders": [{"order": "parallel spins", "energy_meV_per_magnetic_atom": 0}, {"order": "no moments", "energy_meV_per_magnetic_atom": 2.6}]}, "measured": ["Measured on RuBr3 (BiI3-type honeycomb, R-3): ordered moment 0.74 μB (for Ru, 3 K, neutron powder diffraction)."], "ground_state": {"method": "r²SCAN+rVV10", "program": "dft", "energy_above_hull_meV_per_atom": 0}, "notes_on_the_results": {"notes": ["By their coarse meshes of k-points, the list's energies can be several meV off.", "The polarisation is averaged over about 0.1 eV, and is negative since it favours the minority spin.", "The magnetic order is undecided, since a rougher run with opposed spins, which are slight within the atomic spheres, ended near or below parallel spins and wasn't followed up. The values are for the lowest of the other states.", "No state is clearly lower than this one, of those found from 11 collinear starts. The list's distances and energies, per Ru, are from rougher runs with fewer k-points, on the structure relaxed from parallel spins. With the two compared states relaxed and with the full k-points, the best other state lies 4.2 meV per Ru higher. One rougher run, whose opposed spins are slight within the atomic spheres, ended 3.6 meV per Ru above parallel spins, and isn't counted among the other states. So their lead may be smaller."]}}